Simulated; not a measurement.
{"title": "A matched pair for the selective deposition of Cu: Cu(dmap)₂, with BuSH as the inhibitor, on Cu(111) and on SiOCH", "precursor": "Cu(dmap)₂ [bis(1-dimethylamino-2-propoxo)copper]", "inhibitor": "BuSH [butanethiol]", "co-reactant": "H₂ [hydrogen]", "series": ["Selective deposition: each precursor, after BuSH [butanethiol], on two surfaces. The first is bare Cu(111), and the second is methylated amorphous SiO₂ (a model of SiOCH), with 2.8 Si–CH₃ and 1.4 OH per nm²"], "method": "Plane-wave PAW DFT, on periodic slabs. Learned potentials quenched any glass and proposed the poses and paths, and r²SCAN+rVV10 refined the lowest, so it gives the structures, bond lengths and charges. The other functionals' energies are single points on those structures, with hybrids only where the slab has a gap. A lower pose or path may exist, and only a few sorts of first reaction were searched. On a layer those were up to three sorts at what is left of the surface, and one attack on the inhibitor.", "known_errors": "Such calculations failed our test of whether they predict a measured selectivity. A kinetic rule, which we fixed beforehand, turned their energies into a call of growth on one surface, on the other, or with no selectivity. It was right for 22 of 50 published cases (44%), where always saying “no selectivity” is right for 25. Of the 25 selective cases it got 6 and had 3 backwards, and it called 9 of the other 25 selective. Where all the functionals agreed it was right for 19 of 38. On 24 further cases it got 11, as does that same guess. This tests the slabs, the energies and that rule together, and says nothing of any one energy's accuracy. The simpler comparisons of rates that are given here weren't tested themselves, and neither they nor the methods' agreement should be read as a forecast of whether or where a film grows. Each surface is one small, ideal patch, which is taken to stay as it is. A rate is that of the most reactive site that was found, however scarce, so a face with few such sites can seem as reactive as one with many. Steps, grain boundaries, dirt, later reactions, the precursor's decomposition in the gas and the growth of nuclei are left out, so a ratio of first steps' rates isn't a film's selectivity. This method's transition states missed our check against measurements: r²SCAN+rVV10 put 18 of 19, mostly of small molecules on silicon and metals, lower against the gas than experiments do, and was off by 0.38 eV on average (76% of their mean size, or 3.7 decades in a rate at 250 °C), and rev-vdW-DF2 by 0.30 eV (59%). A second check judged r²SCAN+rVV10's mean errors by pass marks that we fixed beforehand. Its measurements are mostly of small molecules, and its desorptions mostly of weakly bound ones, near 200 K. The 55 free-energy barriers to desorption from metals were 22% off, mostly too high, which passes, but is no better than guessing one value for all (rev-vdW-DF2 was 30% off, mostly too low, and misses). Without Au and Ag r²SCAN+rVV10's error is 32%, which would miss. The 31 on bare oxides and graphite were 18% off, which passes (rev-vdW-DF2 was 29% off, and misses). The 20 prefactors of desorption were 1.5 decades off, mostly too high, which only just passes, but is no better than guessing one value for all. The 16 free-energy barriers to a first reaction on metals were 26% off, mostly too low, which misses (rev-vdW-DF2 was 26% off, mostly too low, and misses). The 14 free-energy barriers to a layer's decomposition on metals were 51% off, mostly too high, which misses, and is no better than guessing one value for all (rev-vdW-DF2 was 50% off, and misses). The worst was four times too high, in a perfect layer that left its fragments no free site, and 3 more layers gave no value. The 10 chances that a precursor reacts at a collision were 4.2 decades off, too high in 8, which misses, and is no better than guessing one value for all (rev-vdW-DF2 was 4.0 decades off, too high in 8, and misses). About half of those references are our estimates from the dose that saturates a face, whereas the calculation is for its best site. The 12 chances that H₂ or CH₄ reacts at a collision with a metal were 1.6 decades off, too high in 12, which passes (rev-vdW-DF2 was 1.0 decades off, too high in 10, and passes). The 43 full layers' densities were 27% off, which misses. On metals the outcome was right for 42 of 43 molecules that react on heating, and 18 of 27 that leave whole, which misses. Another 5 of its slowest cases hadn't ended. No rate was checked for a precursor of Mo, Ru or Hf, on a native oxide, or for any precursor on a layer. The SiOCH slab may not be in its lowest form. ", "definitions": "Energies are electronic ones, in eV, with no zero-point term. A binding energy, a top and a reaction energy count from the surface and the molecule apart, and are negative where they lie lower. A reaction's top is its highest saddle, or what stands in for one, and its products may lie higher still. Its barrier is that top above the whole molecule's bound state, as it's given. No barrier was searched between that state and the gas or a path's start, so the desorption barrier is taken as the binding's size. A reaction's values are those of the site where its path was followed, and its product may lie lower at another. A table of the fastest reaction's rates takes each method's own fastest at each temperature. But on a layer each reaction's way in from the gas was followed too, and gives the top where it's the harder step. A layer's loss counts from the intact layer, with any co-reactant apart. It's that of one of the better-held molecules, so a weaker one may go sooner, and the last ones later. A method that has no value for it is given r²SCAN+rVV10's in the fates. Those and the uptakes are a freshly dosed layer's, before any co-reactant. A star marks what is bound to the surface, and ·H a molecule or ligand that has taken up a hydrogen.", "rates": {"about": "Rates are by transition-state theory, from each named method's energies on r²SCAN+rVV10's structures, with a value for each temperature. The spread is the range of the methods' logarithms. rev-vdW-DF2 and optB88-vdW are close kin, so their agreement shows little. Gases are ideal, with their translation, rigid rotation, symmetry number and spin. Calculated vibrations are r²SCAN+rVV10's harmonic ones, of the whole molecule and of the surface's light atoms that it engages. A small imaginary one counts as real, and any under 50 cm⁻¹ is raised to that. Estimated vibrations come from a rule of ours, which turns a gas's rigid motions into soft vibrations and is fitted to calculated ones, so their prefactors are only typical ones. On 919 calculated states, most of them outside that fit, it misses the free energy's thermal part by 12% on average (about 13-fold in a rate at 280 °C), and by far more with bulky ligands, so it's shifted to match a like calculated state where there is one. For a bulky precursor that is bonded or reacting on an insulator's layer, that shift instead comes from fits of ours to how tightly its structure is held, made on about 4,000 calculated states. With each face left out in turn, they miss those states' thermal part by 5% on average (about threefold in a rate at 250 °C). They're less sure in the most crowded states, and at a top that is no saddle. On a conductor's layer the same fits are used, and are less sure, since they were made on insulators. They're corrected there by half of their mean miss on the clean face, for that precursor or else for others. Every site is taken to cover 0.2 nm², to match the calculated one, to ignore its neighbours and to trap each molecule that strikes it while it's empty. Desorption follows from that by detailed balance. “At once” marks a constant over kT/h, about 10¹³ s⁻¹, where this theory fails and no spread is given. A reaction's rate is how fast an unreacted site is converted for good, if that were its only reaction. A product can fall back until its by-product leaves, or until a further step uses it up, which is assumed to take a second. Only the time that a site spends unreacted is counted, so a rate can exceed that step's. A layer's group that leaves as a molecule counts as lost only once it's in the gas. An H atom that splits off an arriving molecule on a metal is assumed not to return. The rate includes the wait for a molecule, so it can't exceed the collisions, and methods that all reach that limit may still differ on the barrier. Tunnelling, other conformers and a weakly bound molecule's free gliding are left out, so the spread isn't the whole error. These are single steps on an ideal face, and not rates of growth.", "celsius": [150, 250, 350], "pressures_Pa": {"precursor": 10, "inhibitor": 100, "co-reactant": 100}}, "surfaces": {"Cu(111)": {"is": "bare Cu(111)", "work_function_eV": {"r²SCAN+rVV10": 4.94}}, "SiOCH": {"is": "methylated amorphous SiO₂ (a model of SiOCH), with 2.8 Si–CH₃ and 1.4 OH per nm²", "note": "This is one patch of 1.5 nm² of one glass, whose sites differ from each other and from other patches'. It has strained small rings, and hollows about 5 Å deep. Its methyls are all on top, where a real low-k film also has them inside, and often pores.", "slab's_band_edges_from_the_vacuum_eV": {"r²SCAN+rVV10": {"highest_filled": -7.73, "lowest_empty": -1.43}, "HSE06-D3(BJ)": {"highest_filled": -8.57, "lowest_empty": -1.24}}}}, "precursor_on_the_clean_surfaces": {"Cu(111)": {"cell": "1.48 nm², 108 atoms before the gas, 3×3 k-points and 540 eV", "doubts": ["Some of these results are doubtful; see the notes after them."], "whole_molecule": {"held_by": "2 bonds between its O and the face's Cu and 2 bonds between its Cu and the face's Cu", "shortest_distances_Å": {"its O to the face's Cu": 2.02, "its Cu to the face's Cu": 2.55}, "its_most_stretched_bond": "Cu–N, by 16%", "bader_charge_of_the_bound_molecule_e": -0.39, "binding_energy_eV": {"r²SCAN+rVV10": -2.65, "rev-vdW-DF2": -2.21, "optB88-vdW": -2.45, "spread": "0.44 eV (17%)"}, "vibrations": "calculated", "desorption": {"log10_prefactor_per_second_at_250_C": 18.5, "log10_rate_constant_per_second": {"r²SCAN+rVV10": [-12.7, -6.7, -2.7], "rev-vdW-DF2": [-7.4, -2.4, 0.9], "optB88-vdW": [-10.3, -4.7, -1.0], "spread": [5.3, 4.3, 3.6]}}}, "fastest_reaction_by_r²SCAN+rVV10_at_250_C": {"equation": "Cu(dmap)₂ → Cu(dmap)* + dmap*", "doubts": ["Some of these results are doubtful; see the notes after them."], "sort": "scission of its Cu–dmap bond", "lengths_at_its_top_Å": {"Cu–O, parting": 2.45, "Cu–N, parting": 2.14}, "bader_charge_of_the_gas's_atoms_at_its_end_e": -0.77, "barrier_eV": {"r²SCAN+rVV10": 0.47, "rev-vdW-DF2": 0.53, "optB88-vdW": 0.54, "spread": "0.07 eV (15%)"}, "top_eV": {"rev-vdW-DF2": -1.68, "optB88-vdW": -1.91}, "reaction_energy_eV": {"r²SCAN+rVV10": -3.13, "rev-vdW-DF2": -2.56, "optB88-vdW": -2.79, "spread": "0.57 eV (18%)"}, "vibrations": "calculated", "log10_prefactor_per_second_at_250_C": 12.9, "notes_on_the_results": {"doubts": ["By r²SCAN+rVV10 at 250 °C its product mostly falls back, so its rate rests on the assumed further step, and would be higher if that is quicker, as when its parts move apart on the metal or one of them desorbs.", "One of its bonds parts where no saddle was located, so its saddle is that of another stage.", "Its reaction energy is that of a lower form of the product, to which no way was calculated."]}}, "log10_rate_of_the_fastest_reaction_per_site_per_second": {"r²SCAN+rVV10": [4.1, 3.6, 4.0], "rev-vdW-DF2": [3.3, 3.7, 4.1], "optB88-vdW": [3.1, 3.4, 4.1], "spread": [1.0, 0.3, 0.1]}, "other_reactions": [{"equation": "Cu(dmap)₂ → C₁₀H₂₃CuN₂O₂* + H*, by C–H scission", "doubts": ["Some of these results are doubtful; see the notes after them."], "r²SCAN+rVV10": {"reaction_energy_eV": -2.31}, "notes_on_the_results": {"doubts": ["Its reaction energy is that of a lower form of the product, to which no way was calculated."]}}], "notes_on_the_results": {"doubts": ["The lowest pose, at -2.88 eV in r²SCAN+rVV10, has one of the molecule's own bonds open. It isn't taken as the bound molecule, as a reaction's path opens such a bond on its way. That can be easy, and a molecule that settles in that pose is held more firmly, and may face higher barriers, than is given."]}}, "SiOCH": {"cell": "1.45 nm², 109 atoms before the gas, 1×1 k-points and 540 eV", "whole_molecule": {"held_by": "1 hydrogen bond between its O and the face's H", "shortest_distances_Å": {"its O to the face's H": 1.41}, "bader_charge_of_the_bound_molecule_e": 0.09, "binding_energy_eV": {"r²SCAN+rVV10": -1.38, "rev-vdW-DF2": -1.29, "optB88-vdW": -1.66, "HSE06-D3(BJ)": -1.53, "ωB97M-V": -1.43, "spread": "0.37 eV (27%)"}, "vibrations": "calculated", "desorption": {"log10_prefactor_per_second_at_250_C": 19.1, "log10_rate_constant_per_second": {"r²SCAN+rVV10": [3.6, 6.6, 8.6], "rev-vdW-DF2": [4.7, 7.4, 9.3], "optB88-vdW": [0.3, 3.9, 6.4], "HSE06-D3(BJ)": [1.9, 5.2, 7.4], "ωB97M-V": [3.0, 6.1, 8.2], "spread": [4.4, 3.5, 2.9]}}}, "fastest_reaction_by_r²SCAN+rVV10_at_250_C": {"equation": "O–H* + Cu(dmap)₂ → O–Cu(dmap)* + Hdmap", "sort": "exchange of its dmap with the face's O–H", "lengths_at_its_top_Å": {"O–H, parting": 1.6, "H–O, forming": 1.0, "Cu–O, forming": 2.12}, "barrier_eV": {"r²SCAN+rVV10": 0.4, "rev-vdW-DF2": 0.45, "optB88-vdW": 0.42, "HSE06-D3(BJ)": 0.44, "ωB97M-V": 0.29, "spread": "0.16 eV (40%)"}, "top_eV": {"r²SCAN+rVV10": -0.99, "rev-vdW-DF2": -0.85, "optB88-vdW": -1.24, "HSE06-D3(BJ)": -1.09, "ωB97M-V": -1.14, "spread": "0.39 eV (39%)"}, "reaction_energy_with_the_by_product_in_the_gas_eV": {"r²SCAN+rVV10": 0.06, "rev-vdW-DF2": 0.0, "optB88-vdW": -0.16, "HSE06-D3(BJ)": -0.18, "ωB97M-V": -0.08, "spread": "0.24 eV"}, "desorption_barrier_of_the_by_product_eV": {"r²SCAN+rVV10": 1.18, "rev-vdW-DF2": 0.95, "optB88-vdW": 1.2, "HSE06-D3(BJ)": 1.05, "ωB97M-V": 1.23, "spread": "0.28 eV (24%)"}, "vibrations": "calculated", "log10_prefactor_per_second_at_250_C": 12.7}, "log10_rate_of_the_fastest_reaction_per_site_per_second": {"r²SCAN+rVV10": [2.7, 3.4, 3.5], "rev-vdW-DF2": [3.7, 3.7, 3.2], "optB88-vdW": [2.1, 4.1, 4.1], "HSE06-D3(BJ)": [3.7, 4.1, 4.1], "ωB97M-V": [3.6, 4.1, 4.0], "spread": [1.6, 0.7, 0.9]}}}, "inhibitor_on_the_clean_surfaces": {"Cu(111)": {"cell": "0.88 nm², 64 atoms before the gas, 4×4 k-points and 510 eV", "whole_molecule": {"held_by": "1 bond between its S and the face's Cu", "shortest_distances_Å": {"its S to the face's Cu": 2.34}, "bader_charge_of_the_bound_molecule_e": 0.05, "binding_energy_eV": {"r²SCAN+rVV10": -1.14, "rev-vdW-DF2": -0.9, "optB88-vdW": -1.0, "spread": "0.24 eV (21%)"}, "vibrations": "calculated", "desorption": {"log10_prefactor_per_second_at_250_C": 17.3, "log10_rate_constant_per_second": {"r²SCAN+rVV10": [4.6, 7.0, 8.7], "rev-vdW-DF2": [7.4, 9.3, 10.6], "optB88-vdW": [6.3, 8.4, 9.9], "spread": [2.8, 2.3, 1.9]}}}, "fastest_reaction_by_r²SCAN+rVV10_at_250_C": {"equation": "BuSH → SBu* + H*, by S–H scission", "doubts": ["Some of these results are doubtful; see the notes after them."], "sort": "scission of its S–H bond", "lengths_at_its_top_Å": {"S–H, parting": 1.67}, "bader_charge_of_the_gas's_atoms_at_its_end_e": -0.68, "barrier_eV": {"r²SCAN+rVV10": 0.41, "rev-vdW-DF2": 0.47, "optB88-vdW": 0.56, "spread": "0.15 eV (37%)"}, "top_eV": {"r²SCAN+rVV10": -0.73, "rev-vdW-DF2": -0.43, "optB88-vdW": -0.44, "spread": "0.30 eV (41%)"}, "reaction_energy_eV": {"r²SCAN+rVV10": -1.89, "rev-vdW-DF2": -1.42, "optB88-vdW": -1.44, "spread": "0.47 eV (25%)"}, "vibrations": "calculated", "log10_prefactor_per_second_at_250_C": 13.1, "notes_on_the_results": {"doubts": ["Its reaction energy is that of a lower form of the product, to which no way was calculated."]}}, "log10_rate_of_the_fastest_reaction_per_site_per_second": {"r²SCAN+rVV10": [5.4, 5.4, 5.3], "rev-vdW-DF2": [5.4, 5.2, 4.8], "optB88-vdW": [5.4, 5.2, 4.8], "spread": [0.0, 0.2, 0.5]}, "other_reactions": [{"equation": "BuSH → SH* + C₄H₉*", "doubts": ["Some of these results are doubtful; see the notes after them."], "r²SCAN+rVV10": {"reaction_energy_eV": -1.34}, "notes_on_the_results": {"doubts": ["At 250 °C its product mostly falls back.", "Its reaction energy is that of a lower form of the product, to which no way was calculated."]}}]}, "SiOCH": {"cell": "1.45 nm², 109 atoms before the gas, 1×1 k-points and 540 eV", "whole_molecule": {"held_by": "1 hydrogen bond between its S and the face's H and 1 hydrogen bond between its H and the face's O", "shortest_distances_Å": {"its S to the face's H": 2.22, "its H to the face's O": 2.27}, "bader_charge_of_the_bound_molecule_e": 0.06, "binding_energy_eV": {"r²SCAN+rVV10": -0.76, "rev-vdW-DF2": -0.75, "optB88-vdW": -0.96, "HSE06-D3(BJ)": -0.87, "ωB97M-V": -0.77, "spread": "0.21 eV (28%)"}, "vibrations": "calculated", "desorption": {"log10_prefactor_per_second_at_250_C": 16.9, "log10_rate_constant_per_second": {"r²SCAN+rVV10": [9.3, 10.8, 11.7], "rev-vdW-DF2": [9.4, 10.8, 11.8], "optB88-vdW": [6.8, 8.8, 10.1], "HSE06-D3(BJ)": [7.9, 9.6, 10.8], "ωB97M-V": [9.1, 10.6, 11.6], "spread": [2.6, 2.0, 1.7]}}}, "fastest_reaction_by_r²SCAN+rVV10_at_250_C": {"equation": "OH* + BuSH → SBu* + H₂O", "sort": "condensation of its S–H with the face's O–H group", "lengths_at_its_top_Å": {"S–H, parting": 1.76, "Si–O, parting": 1.8, "H–O, forming": 1.11, "Si–S, forming": 2.4}, "barrier_eV": {"r²SCAN+rVV10": 1.68, "rev-vdW-DF2": 1.66, "optB88-vdW": 1.78, "HSE06-D3(BJ)": 1.77, "ωB97M-V": 1.82, "spread": "0.16 eV (10%)"}, "top_eV": {"r²SCAN+rVV10": 0.92, "rev-vdW-DF2": 0.91, "optB88-vdW": 0.81, "HSE06-D3(BJ)": 0.89, "ωB97M-V": 1.05, "spread": "0.24 eV (26%)"}, "reaction_energy_with_the_by_product_in_the_gas_eV": {"r²SCAN+rVV10": 0.29, "rev-vdW-DF2": 0.25, "optB88-vdW": 0.14, "HSE06-D3(BJ)": 0.13, "ωB97M-V": 0.24, "spread": "0.16 eV (55%)"}, "desorption_barrier_of_the_by_product_eV": {"r²SCAN+rVV10": 0.32, "rev-vdW-DF2": 0.26, "optB88-vdW": 0.31, "HSE06-D3(BJ)": 0.26, "ωB97M-V": 0.28, "spread": "0.06 eV (19%)"}, "vibrations": "calculated and estimated", "log10_prefactor_per_second_at_250_C": 11.5}, "log10_rate_of_the_fastest_reaction_per_site_per_second": {"r²SCAN+rVV10": [-9.9, -9.6, -8.1], "rev-vdW-DF2": [-11.6, -9.5, -8.0], "optB88-vdW": [-9.2, -8.5, -7.2], "HSE06-D3(BJ)": [-8.3, -9.2, -7.8], "ωB97M-V": [-10.4, -10.2, -9.1], "spread": [3.3, 1.7, 1.9]}, "other_reactions": [{"equation": "BuSH → SBu* + H*, by S–H scission, opening one of the face's Si–O bonds", "r²SCAN+rVV10": {"reaction_energy_eV": -0.4}, "notes_on_the_results": {"doubts": ["At 250 °C its product mostly falls back."]}}]}}, "inhibitor_layers": {"Cu(111)": {"form": "a layer of C₄H₉S from BuSH, held by S–Cu bonds (BuSH → C₄H₉S* + ½ H₂)", "molecules_in_the_cell": 9, "molecules_per_nm2": 6.1, "height_Å": 7.9, "bonds_to_the_face": {"S–Cu": {"for_each_molecule": 3.0, "mean_Å": 2.31}}, "share_of_the_face_hidden_from_above": 0.97, "widest_opening_from_above_Å": 0.4, "widest_opening_with_one_missing_Å": 2.2, "energy_of_adding_the_first_eV": {"r²SCAN+rVV10": -1.59, "rev-vdW-DF2": -1.2, "optB88-vdW": -1.23, "spread": "0.39 eV (25%)"}, "loss_by_heat": {"equation": "C₄H₉S* → C₄H₉* + S*", "doubts": ["Some of these results are doubtful; see the notes after them."], "top_eV": {"r²SCAN+rVV10": 1.55, "rev-vdW-DF2": 1.43, "optB88-vdW": 1.41, "spread": "0.14 eV (9%)"}, "reaction_energy_eV": {"r²SCAN+rVV10": 1.39, "rev-vdW-DF2": 1.29, "optB88-vdW": 1.25, "spread": "0.14 eV (10%)"}, "vibrations": "calculated and estimated", "log10_rate_of_crossing_its_top_per_molecule_per_second": {"r²SCAN+rVV10": [-5.1, -1.6, 0.7], "rev-vdW-DF2": [-3.7, -0.5, 1.7], "optB88-vdW": [-3.4, -0.3, 1.9], "spread": [1.7, 1.3, 1.2]}, "notes_on_the_results": {"doubts": ["By r²SCAN+rVV10 at 250 °C its product mostly falls back, so its rate of crossing is an upper limit on its decomposing by this path.", "In C₄H₉S* → C₄H₉* + S* nothing was followed to the gas. Its products lie where the path ended, which may be far above their lowest places. So the molecule may decompose nearly as fast as it crosses that top."]}}, "loss_by_H₂": {"equation": "C₄H₉S* + H₂ → BuSH + H*", "top_eV": {"r²SCAN+rVV10": 1.17, "rev-vdW-DF2": 1.17, "optB88-vdW": 1.22, "spread": "0.05 eV (4%)"}, "reaction_energy_with_the_by_product_in_the_gas_eV": {"r²SCAN+rVV10": 1.69, "rev-vdW-DF2": 1.47, "optB88-vdW": 1.7, "spread": "0.23 eV (14%)"}, "the_same_with_the_product_settled_to_a_lower_form_which_the_rates_do_not_use_eV": {"r²SCAN+rVV10": 1.4, "rev-vdW-DF2": 1.22, "optB88-vdW": 1.45, "spread": "0.23 eV (16%)"}, "vibrations": "calculated", "notes_on_the_results": {"doubts": ["This is of H₂'s binding. No bound state of the whole molecule was found."]}}}, "SiOCH": {"no_layer": "No layer was built, since by r²SCAN+rVV10 the whole molecule leaves within a second even at 100 °C, and no reaction that was found would leave a lasting product within an hour at 1 kPa and up to 400 °C."}}, "precursor_on_a_full_layer": {"Cu(111)": {"note": "These take the layer as given, though r²SCAN+rVV10 doesn't show it to stay at 350 °C.", "cell": "1.48 nm², with 234 atoms in the slab and its layer, 2×2 k-points and a cutoff of 540 eV", "not_searched": ["The products of scission of its Cu–dmap bond didn't keep their bonds as DFT relaxed them."], "whole_molecule": {"held_by": "no bond or hydrogen bond, going by distances", "shortest_distances_Å": {"its H to an inhibitor's C": 2.64}, "height_of_its_Cu_above_the_undisturbed_layer's_highest_heavy_atom_Å": 3.8, "bader_charge_of_the_bound_molecule_e": 0.01, "binding_energy_eV": {"r²SCAN+rVV10": -0.57, "rev-vdW-DF2": -0.53, "optB88-vdW": -0.84, "spread": "0.31 eV (54%)"}, "vibrations": "estimated", "desorption": {"log10_rate_constant_per_second": {"r²SCAN+rVV10": ["at once", "at once", "at once"], "rev-vdW-DF2": ["at once", "at once", "at once"], "optB88-vdW": [10.6, 12.3, "at once"]}}}, "fastest_reaction_by_r²SCAN+rVV10_at_250_C": {"equation": "[C₄H₉S]* + Cu(dmap)₂ → dmap* + [C₄H₉S]Cu(dmap)*, where the inhibitor's group is in square brackets", "doubts": ["Its way in between the inhibitors wasn't followed all the way from the gas, and may have a higher point.", "Some of these results are doubtful; see the notes after them."], "sort": "an attack at the S that anchors the inhibitor, with a ligand going to the face's Cu", "lengths_at_its_top_Å": {"Cu–O, parting": 3.16, "Cu–N, parting": 2.07, "Cu–S, forming": 2.93}, "vibrations": "estimated", "log10_prefactor_per_second_at_250_C": 12.5, "notes_on_the_results": {"doubts": ["By r²SCAN+rVV10 at 250 °C its product mostly falls back, so its rate rests on the assumed further step, and would be higher if that is quicker.", "Its saddle wasn't followed down to the reactants and the products.", "Its product is a neutral Cu₂C₁₄H₃₃N₂SO₂ with no bond to the face or the layer, which could desorb. That wasn't calculated, so its rate isn't that of anything's staying, and leaves out any escape before that product falls back.", "The surface without what leaves was built afresh from the undisturbed layer, which gave a lower form than the search's own. No path to that form was searched.", "The search drew one of the face's own Cu atoms 8.6 Å up, and the energies include that. No barrier to that was calculated.", "The search drew one of the face's own Cu atoms 8.5 Å up in the products, and the energies include that. No barrier to that was calculated."]}}, "log10_rate_of_the_fastest_reaction_per_site_per_second": {"r²SCAN+rVV10": [-35.0, -31.1, -28.5], "rev-vdW-DF2": [-27.5, -25.1, -23.4], "optB88-vdW": [-21.3, -20.1, -19.2], "spread": [13.7, 11.0, 9.3]}}}, "precursor_on_a_layer_with_one_molecule_missing": {"Cu(111)": {"note": "These take the layer as given, though r²SCAN+rVV10 doesn't show it to stay at 350 °C.", "cell": "1.48 nm², with 220 atoms in the slab and its layer, 2×2 k-points and a cutoff of 540 eV", "not_searched": ["The products of scission of its Cu–dmap bond didn't keep their bonds as DFT relaxed them."], "whole_molecule": {"held_by": "no bond or hydrogen bond, going by distances", "shortest_distances_Å": {"its H to an inhibitor's H": 2.13}, "height_of_its_Cu_above_the_undisturbed_layer's_highest_heavy_atom_Å": 2.4, "bader_charge_of_the_bound_molecule_e": 0.02, "binding_energy_eV": {"r²SCAN+rVV10": -0.71, "rev-vdW-DF2": -0.58, "optB88-vdW": -0.97, "spread": "0.39 eV (55%)"}, "vibrations": "estimated", "desorption": {"log10_rate_constant_per_second": {"r²SCAN+rVV10": [12.2, "at once", "at once"], "rev-vdW-DF2": ["at once", "at once", "at once"], "optB88-vdW": [9.1, 11.1, 12.4]}}}, "fastest_reaction_by_r²SCAN+rVV10_at_250_C": {"equation": "Cu(dmap)₂ → C₁₀H₂₃CuN₂O₂* + H*, by C–H scission", "doubts": ["Some of these results are doubtful; see the notes after them."], "sort": "scission of one of its C–H bonds", "lengths_at_its_top_Å": {"C–H, parting": 1.73}, "barrier_eV": {"r²SCAN+rVV10": 1.94, "rev-vdW-DF2": 1.78, "optB88-vdW": 1.73, "spread": "0.21 eV (11%)"}, "reaction_energy_eV": {"r²SCAN+rVV10": 0.75, "rev-vdW-DF2": 0.7, "optB88-vdW": 0.29, "spread": "0.46 eV (61%)"}, "vibrations": "estimated", "log10_prefactor_per_second_at_250_C": 12.2, "notes_on_the_results": {"doubts": ["By r²SCAN+rVV10 at 250 °C its H could return within a second, so its rate holds only if that H is carried off.", "Its saddle wasn't followed down to the reactants and the products.", "Its product is a neutral CuC₁₀H₂₃N₂O₂ with no bond to the face or the layer, which could desorb. That wasn't calculated, so its rate isn't that of anything's staying, and leaves out any escape before that product falls back."]}}, "log10_rate_of_the_fastest_reaction_per_site_per_second": {"r²SCAN+rVV10": [-17.4, -14.7, -12.8], "rev-vdW-DF2": [-17.0, -14.4, -12.6], "optB88-vdW": [-11.7, -10.1, -9.0], "spread": [5.7, 4.6, 3.8]}}}, "comparison": {"about": "These are calculated steps on ideal slabs, and no forecast of whether or where a film grows, even where the methods agree. A rule that we built on such steps called 22 of 50 published cases of selective deposition rightly (44%), where always saying “no selectivity” gets 25. What follows comes from the same states as the rates above. The precursor's uptake is how often an empty site gains it for at least a second. Where the bound molecule stays that long, every collision is assumed to count, less any that a calculated saddle before that state turns back. Otherwise it's the collisions times the chance of its likeliest reaction that leaves its central atom there. It has a range where a product can fall back or carry that atom off, or where the whole molecule, if it ignored its neighbours, would fill most sites but leaves within a second, as the further step that uses that state up takes a second or no time. Where r²SCAN+rVV10 has a by-product leave within that second, its calculated exit is the further step, and gives no range. By our own criterion the inhibitor stays where a lone molecule takes the layer's form within 100 s at 100 Pa, and then can't return to the gas within a second. A form that loses an H to a metal, or an acidic one to a bare metallic nitride's N or a metal's adsorbed O (whose hop to the metal is assumed), stays instead unless it's over 0.2 eV uphill in free energy, with that H adsorbed or gone as H₂ at 0.1 Pa, and always where we lack the H's energy. The layer is then taken to be complete, unless heat removes one of its molecules, or takes one over the top of a scission on a metal (other than a β hydrogen's), within a second, which may only thin it, and the precursor then has no rate. Nor has it where a form that wouldn't last crosses such a top, or loses one of two fragments other than H, sooner than it returns to the gas. Otherwise, where no form stays the surface is taken to be clean, though a few molecules may still break there, and where only another form does, whose layer wasn't calculated, the precursor has no rate. A layer is full by our own cut-off on what a further molecule gains, and a missing molecule's site is as it was before the inhibitor came. Further bonds, cross-links and reactions of a molecule's leftover ligands are left out, and only a few sorts of loss were searched. A form that has given off a by-product is assumed not to return, though on a hydroxylated oxide it might, by taking a neighbouring OH's proton.", "the_inhibitor's_fate": {"Cu(111)": {"r²SCAN+rVV10": ["stays", "stays", "may decompose"], "rev-vdW-DF2": ["stays", "stays", "may decompose"], "optB88-vdW": ["stays", "stays", "thins or decomposes"]}, "SiOCH": {"r²SCAN+rVV10": ["reacts too slowly to stay", "reacts too slowly to stay", "reacts too slowly to stay"], "rev-vdW-DF2": ["reacts too slowly to stay", "reacts too slowly to stay", "reacts too slowly to stay"], "optB88-vdW": ["reacts too slowly to stay", "reacts too slowly to stay", "reacts too slowly to stay"], "HSE06-D3(BJ)": ["reacts too slowly to stay", "reacts too slowly to stay", "reacts too slowly to stay"], "ωB97M-V": ["reacts too slowly to stay", "reacts too slowly to stay", "reacts too slowly to stay"]}}, "log10_of_the_precursor's_uptake_on_Cu(111)_over_that_on_SiOCH": {"without the inhibitor": {"r²SCAN+rVV10": [0.9, 0.7, 0.6], "rev-vdW-DF2": [0.4, 0.4, 0.9], "optB88-vdW": [0.0, 0.0, 0.0], "spread": [0.9, 0.7, 0.9]}}, "at_250_C": {"the inhibitor": "By r²SCAN+rVV10, on Cu(111) the inhibitor stays, and on SiOCH it reacts too slowly to stay. On Cu(111) heat breaks up a better-held molecule of the layer in very roughly 10^2 s (C₄H₉S* → C₄H₉* + S*, +1.4 eV), though its fragments lie so high, where its path ended, that they would nearly always rejoin. What that leaves can differ from the calculated gap. The film's own surface is like Cu(111), so in this model further doses of the inhibitor would fare on the film as they do there.", "without the inhibitor": "By r²SCAN+rVV10, on Cu(111) the precursor binds by 2.7 eV and stays, and is assumed to be taken up at every collision, which is an upper limit, as any barrier on its way in is left out. On SiOCH the precursor is taken up by reacting (O–H* + Cu(dmap)₂ → O–Cu(dmap)* + Hdmap), at about 10^3 s⁻¹. Its calculated uptake is within tenfold on the two by all 3 methods. It's over 1 s⁻¹ on both by all 3 methods."}}, "run_times": {"about": "Measured hours of all the calculations that this pair draws on, most of which other records share. A card is a GPU.", "programs": ["dft", "dft", "PET-MAD-S 1.6.0", "dft-python", "simple-dftd3 1.7"], "r²SCAN+rVV10": {"core_hours": 3706.45}, "rev-vdW-DF2": {"core_hours": 260.32}, "optB88-vdW": {"core_hours": 293.44}, "HSE06-D3(BJ)": {"core_hours": 11.16, "card_hours": 0.04}, "ωB97M-V": {"core_hours": 37.38, "card_hours": 0.08}, "searches, and other runs": {"core_hours": 919.46, "card_hours": 0.2}}}